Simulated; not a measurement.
{"subject": "A step of wet etching: the Si–Si bond of SiH₂(OH)–SiH₃, attacked in water by H₂O₂, as an oxidant, with 3 further water molecules", "context": "The cluster is a free molecule that stands for one site of silicon, with no lattice to hold it. The etchant is met in peroxide baths. Clusters and etchants are crossed systematically, so this needn't be a workable etch, and one step's rate isn't a film's etch rate.", "cluster_smiles": "O[SiH2:1][SiH3:2]", "etchant_smiles": "[OH:3][OH:4]", "numbered_atoms": "1 is the centre, 2 leaves it, and 3 or an atom like it attacks, and parts from 4. Protons on N, O, S and halogens are free to move, so the names are of the starting forms.", "total_charge": 0, "method": {"search": "A learned potential (OrbMol-v2), with a correction for the solvent that we fitted to DFT, searched at random for the complexes, intermediates and saddles, with protons passing directly or by way of the other molecules. It kept only paths on which the named etchant breaks the named bond, though a water may bind the centre too, and which leave the cluster's other bonds whole. So an attack by another of the molecules, on another bond or on a capping group may be faster. Most of that search ran on a quicker network that we taught to copy the potential, which then refined the lowest. All structures are closed shells, so no path by way of radicals, or of the solid's own electrons and holes, was searched.", "structures_and_vibrations": "B3LYP-D4 in PySCF, in a C-PCM continuum of water with SMD's radii (but at least 2 Å for metals), then converged the lowest candidates, followed each saddle downhill to both its ends by relaxations in short steps, and gave the vibrations, by differences of its forces. Its basis is def2-SVP on H to F, and def2-TZVP on heavier atoms without the main groups' f functions, with diffuse functions on N, chalcogens and halogens. Every structure, vibration and energy here is from DFT or beyond. ", "energies": "Final energies are single points by PySCF, in the def2-TZVPD basis with density fitting, in SMD's continuum of water at 25 °C, with SMD18's radii for Br and I and at least 2 Å for each metal. Elements past Kr have def2's scalar-relativistic core potentials, and there is no other relativity, no spin–orbit coupling and no counterpoise correction. The second continuum is C-PCM, with 1.2 times the van der Waals radii (1.32 Å for H, and at least 2.4 Å for metals) and no surface tensions. The values in a vacuum are on the same structures. There most ions with two or more negative charges don't bind their last electrons, which only the basis holds in. CCSD(T) is a composite estimate of its basis limit in a vacuum, with ωB97M-V's solvation energy added: Hartree–Fock in quadruple zeta, MP2's correlation extrapolated from triple and quadruple zeta (both by PySCF), and Psi4's DLPNO-CCSD(T) less its local MP2 in triple zeta, with its normal cut-offs, but for a tight one on pairs and looser ones on triples. The bases are jun-cc-pV(n+d)Z for H, B to F and Al to Cl, cc-pwCVnZ for the d block, and aug-cc-pwCVnZ less its highest diffuse shell for the heavier p block, with core potentials from Cu on. The d block's outer cores and the heavier p block's d shells are correlated, and other cores are frozen. On 14 small reactions of ours, the local approximation was 0.014 eV (0.6% of their mean size) from canonical CCSD(T) on average, and at most 0.04 eV (3%), and bound every complex a little too weakly.", "charges_and_bond_orders": "Charges, Wiberg's bond orders (both in intrinsic atomic orbitals) and frontier levels are ωB97M-V's in SMD. Atoms are numbered by their lines in that point's own structure, and angles are in degrees.", "free_energies": "A free energy adds to each method's energy the zero-point and thermal terms of a rigid rotor and harmonic oscillator, with Grimme's free-rotor entropy for soft modes, at 1 mol/L. Each state is the lowest arrangement that was found for it, with no symmetry number or entropy of conformers, so values are for one bond. Changes of conformer and of hydrogen bonds, the moves of protons away from an intermediate's centre or within the reactants' and products' complexes, and a metal's uptake of water are all taken to be fast.", "barriers_and_rates": "The barrier is the largest rise in free energy along the path, from the separate reactants, their complex, or any intermediate that is reached before that rise's top. B3LYP-D4, with estimated thermal terms, judges which minima off the path are so reached. But where such a minimum seemed deep enough to raise the barrier, and its way in lay within about 30 kJ/mol of that top, ωB97M-V at 25 °C settles it for all methods. Every method's barrier is along the path that is lowest by ωB97M-V, which needn't be its own lowest. Rates are Eyring's, with no tunnelling or recrossing. The continuum is that of pure water at 25 °C at every temperature, which is a rough stand-in for a hot or concentrated bath, and its own entropy is counted in the energy. Bringing molecules together costs a gas's entropy here, so a barrier from the separate reactants probably grows too fast with temperature, by roughly 15 kJ/mol in 100 K, and these rates give no reliable activation energy."}, "known_errors": "These calculations missed their check against measurements, in every method. On 31 measured rates of molecules in water, ωB97M-V's barriers are 13 kJ/mol (17%) off on average, which is over a hundredfold in rate. It orders 49 of 53 clearly different pairs of molecules' rates rightly, but its differences are about as far off as the measured ones are large. Against 19 etch rates of Si, Ge and their compounds, each taken as one site's barrier, it's 27 kJ/mol (30%) off, and orders only 16 of 21 clear pairs rightly, so it doesn't predict selectivities. Its 22 activation energies are 30 kJ/mol (51%) too low on average. No molecule tested an oxidation, fluoride's attack on Si, or any bond of Si or Ge but Si–O, and nothing tested HfO₂, ZrO₂, a low-k film or any III–V compound but AlN. For Si–Si and Si–H bonds, ωB97M-V's barriers are 4 kJ/mol (5%) off on average against five etch rates of silicon, in baths with no oxidant. In our oxidations by peroxides, ωB97M-V is on average 14 kJ/mol (about 12% of the barrier) above CCSD(T) at 100 highest saddles whose O–O is over 1.7 Å, by up to 49, but on average level with it at 292 shorter ones. So a barrier with a long O–O is probably too high, and its choice between two mechanisms with unlike O–O lengths is unreliable. The products' complex is the lowest oxidised form that was found, which may lie further steps beyond the last saddle. In our own tests, three new searches in place of the one, with an earlier and less thorough way of following them up, moved 102 barriers by 4 kJ/mol (6%) on average, 13 of them by over 10, and by at most 26. Converging and vibrating the structures again in a triple-zeta basis on every atom moved 21 smaller cases' barriers by 1.2 kJ/mol (1.4%) on average, and by at most 4. The forces leave out the grid's response. Adding it, on a finer grid, moved 34 structures' free energies by 0.3 kJ/mol on average (0.4% of a typical barrier), and by at most 3.", "separate_reactants": {"about": "The zero of every level is the cluster alone at 1 mol/L, and the etchant together with its waters at 1 mol/L, each in the continuum.", "cluster": {"centre": "Si2", "centre's_charge": 0.87, "centre's_neighbours": [{"atoms": "Si2–Si3", "group": "SiH₃, which leaves", "length_ang": 2.346, "bond_order": 0.99, "charge": 0.37}, {"atoms": "Si2–O1", "group": "OH", "length_ang": 1.669, "bond_order": 0.75, "charge": -0.92, "hydrogen_bonds_accepted": 0, "angle_from_the_leaving_atom": 106}, {"atoms": "Si2–H5", "group": "H", "length_ang": 1.489, "bond_order": 0.91, "charge": -0.18, "angle_from_the_leaving_atom": 111}, {"atoms": "Si2–H6", "group": "H", "length_ang": 1.489, "bond_order": 0.9, "charge": -0.18, "angle_from_the_leaving_atom": 111}], "highest_filled_eV": -10.13, "lowest_empty_eV": 0.879}, "etchant_with_its_waters": {"molecules": "H₂O₂ + 3 H₂O", "highest_filled_eV": -10.452}}, "mechanism": "oxidation in several steps", "lowest_path_found": [{"point": "the reactants' complex", "molecules": "Si₂H₆O + H₂O₂ + 3 H₂O", "free_energy_at_25_C_kJ_per_mol": {"ωB97M-V": 23.0, "PBE0-D3(BJ)": 18.0, "r²SCAN-D4": 16.4, "LC-ωPBE-D3(BJ)": 24.9, "CCSD(T)": 25.6, "ωB97M-V in C-PCM": 23.4}, "energy_without_thermal_terms_by_ωB97M-V_kJ_per_mol": -31.8, "centre": "Si2", "centre's_charge": 0.86, "centre's_neighbours": [{"atoms": "Si2–Si3", "group": "SiH₃, which leaves", "length_ang": 2.352, "bond_order": 0.97, "charge": 0.34}, {"atoms": "Si2–O1", "group": "OH", "length_ang": 1.666, "bond_order": 0.74, "charge": -0.89, "hydrogen_bonds_accepted": 1, "angle_from_the_leaving_atom": 111}, {"atoms": "Si2–H10", "group": "H", "length_ang": 1.484, "bond_order": 0.93, "charge": -0.16, "angle_from_the_leaving_atom": 111}, {"atoms": "Si2–H11", "group": "H", "length_ang": 1.489, "bond_order": 0.9, "charge": -0.17, "angle_from_the_leaving_atom": 110}], "imaginary_modes_counted_as_real_per_cm": ["19i"]}, {"point": "saddle 1", "what": "Between the two ends of its descents, Si2–O5 forms, H17 moves from O8 to O6 and H21 moves from O5 to O8.", "unstable_mode_per_cm": "389i", "that_mode_mostly_changes": ["O8–H17", "O6–H17"], "free_energy_at_25_C_kJ_per_mol": {"ωB97M-V": 76.6, "PBE0-D3(BJ)": 68.9, "r²SCAN-D4": 58.1, "LC-ωPBE-D3(BJ)": 75.1, "ωB97M-V in C-PCM": 81.2}, "energy_without_thermal_terms_by_ωB97M-V_kJ_per_mol": 26.7, "centre": "Si2", "centre's_charge": 0.86, "centre's_neighbours": [{"atoms": "Si2–Si3", "group": "SiH₃, which leaves", "length_ang": 2.355, "bond_order": 0.95, "charge": 0.32}, {"atoms": "Si2–O1", "group": "OH", "length_ang": 1.803, "bond_order": 0.51, "charge": -0.92, "hydrogen_bonds_accepted": 1, "angle_from_the_leaving_atom": 96}, {"atoms": "Si2–O5", "group": "O(O)", "length_ang": 1.92, "bond_order": 0.41, "charge": -0.53, "hydrogen_bonds_accepted": 1, "angle_from_the_leaving_atom": 94}, {"atoms": "Si2–H10", "group": "H", "length_ang": 1.493, "bond_order": 0.88, "charge": -0.21, "angle_from_the_leaving_atom": 116}, {"atoms": "Si2–H11", "group": "H", "length_ang": 1.493, "bond_order": 0.87, "charge": -0.2, "angle_from_the_leaving_atom": 119}], "other_changing_bonds": [{"atoms": "O5–H21", "length_ang": 1.55, "bond_order": 0.18}, {"atoms": "O6–H17", "length_ang": 1.156, "bond_order": 0.47}, {"atoms": "O8–H17", "length_ang": 1.272, "bond_order": 0.36}, {"atoms": "O8–H21", "length_ang": 1.026, "bond_order": 0.66}]}, {"point": "intermediate 1", "what": "an adduct", "molecules": "Si₂H₇O₃⁻ + H₃O⁺ + 2 H₂O", "free_energy_at_25_C_kJ_per_mol": {"ωB97M-V": 73.8, "PBE0-D3(BJ)": 67.1, "r²SCAN-D4": 55.5, "LC-ωPBE-D3(BJ)": 76.6, "CCSD(T)": 83.4, "ωB97M-V in C-PCM": 78.0}, "energy_without_thermal_terms_by_ωB97M-V_kJ_per_mol": 19.0, "centre": "Si2", "centre's_charge": 0.9, "centre's_neighbours": [{"atoms": "Si2–Si3", "group": "SiH₃, which leaves", "length_ang": 2.366, "bond_order": 0.92, "charge": 0.3}, {"atoms": "Si2–O1", "group": "OH", "length_ang": 1.724, "bond_order": 0.64, "charge": -0.87, "hydrogen_bonds_accepted": 1, "angle_from_the_leaving_atom": 125}, {"atoms": "Si2–O5", "group": "O(O)", "length_ang": 1.92, "bond_order": 0.38, "charge": -0.51, "hydrogen_bonds_accepted": 1, "angle_from_the_leaving_atom": 87}, {"atoms": "Si2–H10", "group": "H", "length_ang": 1.545, "bond_order": 0.78, "charge": -0.28, "angle_from_the_leaving_atom": 90}, {"atoms": "Si2–H11", "group": "H", "length_ang": 1.492, "bond_order": 0.88, "charge": -0.2, "angle_from_the_leaving_atom": 117}], "imaginary_modes_counted_as_real_per_cm": ["90i"]}, {"point": "saddle 2", "what": "Between the two ends of its descents, H16 moves from O6 to O1 and H19 moves from O7 to O6.", "unstable_mode_per_cm": "448i", "that_mode_mostly_changes": ["O6–H19", "O7–H19"], "free_energy_at_25_C_kJ_per_mol": {"ωB97M-V": 75.7, "PBE0-D3(BJ)": 67.9, "r²SCAN-D4": 57.2, "LC-ωPBE-D3(BJ)": 74.1, "CCSD(T)": 90.4, "ωB97M-V in C-PCM": 80.8}, "energy_without_thermal_terms_by_ωB97M-V_kJ_per_mol": 26.4, "centre": "Si2", "centre's_charge": 0.86, "centre's_neighbours": [{"atoms": "Si2–Si3", "group": "SiH₃, which leaves", "length_ang": 2.355, "bond_order": 0.95, "charge": 0.32}, {"atoms": "Si2–O1", "group": "OH", "length_ang": 1.827, "bond_order": 0.49, "charge": -0.89, "hydrogen_bonds_accepted": 1, "angle_from_the_leaving_atom": 95}, {"atoms": "Si2–O5", "group": "O(O)", "length_ang": 1.886, "bond_order": 0.44, "charge": -0.55, "hydrogen_bonds_accepted": 1, "angle_from_the_leaving_atom": 95}, {"atoms": "Si2–H10", "group": "H", "length_ang": 1.493, "bond_order": 0.88, "charge": -0.21, "angle_from_the_leaving_atom": 117}, {"atoms": "Si2–H11", "group": "H", "length_ang": 1.493, "bond_order": 0.87, "charge": -0.2, "angle_from_the_leaving_atom": 119}], "other_changing_bonds": [{"atoms": "O1–H16", "length_ang": 1.536, "bond_order": 0.19}, {"atoms": "O6–H16", "length_ang": 1.031, "bond_order": 0.65}, {"atoms": "O6–H19", "length_ang": 1.268, "bond_order": 0.37}, {"atoms": "O7–H19", "length_ang": 1.16, "bond_order": 0.47}]}, {"point": "intermediate 2", "what": "an adduct", "molecules": "Si₂H₈O₃ + 3 H₂O", "free_energy_at_25_C_kJ_per_mol": {"ωB97M-V": 35.8, "PBE0-D3(BJ)": 39.5, "r²SCAN-D4": 34.2, "LC-ωPBE-D3(BJ)": 40.2, "CCSD(T)": 42.9, "ωB97M-V in C-PCM": 32.7}, "energy_without_thermal_terms_by_ωB97M-V_kJ_per_mol": -15.1, "centre": "Si2", "centre's_charge": 0.8, "centre's_neighbours": [{"atoms": "Si2–Si3", "group": "SiH₃, which leaves", "length_ang": 2.349, "bond_order": 0.96, "charge": 0.37}, {"atoms": "Si2–O1", "group": "OH₂", "length_ang": 2.368, "bond_order": 0.19, "charge": -0.75, "hydrogen_bonds_accepted": 0, "angle_from_the_leaving_atom": 80}, {"atoms": "Si2–O5", "group": "O(O)", "length_ang": 1.755, "bond_order": 0.58, "charge": -0.54, "hydrogen_bonds_accepted": 1, "angle_from_the_leaving_atom": 95}, {"atoms": "Si2–H10", "group": "H", "length_ang": 1.479, "bond_order": 0.93, "charge": -0.15, "angle_from_the_leaving_atom": 118}, {"atoms": "Si2–H11", "group": "H", "length_ang": 1.476, "bond_order": 0.92, "charge": -0.16, "angle_from_the_leaving_atom": 121}]}, {"point": "saddle 3", "what": "Between the two ends of its descents, Si3–O5 forms, Si2–Si3 breaks, O4–O5 breaks and H20 moves from O1 to O4.", "unstable_mode_per_cm": "446i", "that_mode_mostly_changes": ["O4–O5", "Si3–O5"], "free_energy_at_25_C_kJ_per_mol": {"ωB97M-V": 90.0, "PBE0-D3(BJ)": 74.0, "r²SCAN-D4": 42.5, "LC-ωPBE-D3(BJ)": 109.3, "CCSD(T)": 84.5, "ωB97M-V in C-PCM": 86.1}, "energy_without_thermal_terms_by_ωB97M-V_kJ_per_mol": 38.5, "centre": "Si2", "centre's_charge": 0.99, "centre's_neighbours": [{"atoms": "Si2–Si3", "group": "SiH₃, which leaves", "length_ang": 2.461, "bond_order": 0.71, "charge": 0.32}, {"atoms": "Si2–O1", "group": "OH₂", "length_ang": 1.888, "bond_order": 0.41, "charge": -0.72, "hydrogen_bonds_accepted": 0, "angle_from_the_leaving_atom": 164}, {"atoms": "Si2–O5", "group": "O(O)", "length_ang": 1.712, "bond_order": 0.66, "charge": -0.57, "hydrogen_bonds_accepted": 1, "angle_from_the_leaving_atom": 74}, {"atoms": "Si2–H10", "group": "H", "length_ang": 1.488, "bond_order": 0.86, "charge": -0.2, "angle_from_the_leaving_atom": 96}, {"atoms": "Si2–H11", "group": "H", "length_ang": 1.483, "bond_order": 0.88, "charge": -0.18, "angle_from_the_leaving_atom": 98}], "other_changing_bonds": [{"atoms": "Si3–O5", "length_ang": 2.578, "bond_order": 0.14}, {"atoms": "O4–O5", "length_ang": 1.632, "bond_order": 0.8}]}, {"point": "the products' complex", "molecules": "Si₂H₆O₂ + 4 H₂O", "free_energy_at_25_C_kJ_per_mol": {"ωB97M-V": -519.7, "PBE0-D3(BJ)": -499.2, "r²SCAN-D4": -513.1, "LC-ωPBE-D3(BJ)": -509.0, "CCSD(T)": -524.5, "ωB97M-V in C-PCM": -524.6}, "energy_without_thermal_terms_by_ωB97M-V_kJ_per_mol": -575.5, "centre": "Si2", "centre's_charge": 1.39, "centre's_neighbours": [{"atoms": "Si2–Si3", "group": "SiH₃(O), which leaves", "length_ang": 3.177, "bond_order": 0, "charge": 1.03}, {"atoms": "Si2–O1", "group": "OH", "length_ang": 1.644, "bond_order": 0.77, "charge": -0.91, "hydrogen_bonds_accepted": 1}, {"atoms": "Si2–O5", "group": "O(Si)", "length_ang": 1.638, "bond_order": 0.72, "charge": -1.02, "hydrogen_bonds_accepted": 0}, {"atoms": "Si2–H10", "group": "H", "length_ang": 1.479, "bond_order": 0.88, "charge": -0.2}, {"atoms": "Si2–H11", "group": "H", "length_ang": 1.478, "bond_order": 0.88, "charge": -0.2}], "imaginary_modes_counted_as_real_per_cm": ["18i"]}], "barrier": {"at_25_C_kJ_per_mol": {"ωB97M-V": 90.0, "PBE0-D3(BJ)": 74.0, "r²SCAN-D4": 58.1, "LC-ωPBE-D3(BJ)": 109.3, "ωB97M-V in C-PCM": 86.1}, "range_over_the_methods_kJ_per_mol": 51.2, "that_range_as_percent_of_ωB97M-V's_barrier": 57, "by_ωB97M-V_it_runs": "from the separate reactants to saddle 3", "its_parts_by_ωB97M-V_kJ_per_mol": {"energy_in_a_vacuum": -26.4, "the_continuum": 64.9, "zero_point_energy": 1.8, "thermal_enthalpy": -1.2, "minus_T_times_entropy": 50.9}, "the_same_rise_by_the_structures'_B3LYP-D4_kJ_per_mol": 79.0}, "rates": [{"celsius": 25, "barrier_by_ωB97M-V_kJ_per_mol": 90.0, "log10_of_the_rate_per_second_with_1_mol_per_L_of_etchant": {"ωB97M-V": -3.0, "PBE0-D3(BJ)": -0.2, "r²SCAN-D4": 2.6, "LC-ωPBE-D3(BJ)": -6.4, "CCSD(T)": -3.2, "ωB97M-V in C-PCM": -2.3}, "log10_of_the_dilute_rate_constant_from_the_separate_reactants_by_ωB97M-V_L_per_mol_s": -3.0}, {"celsius": 80, "barrier_by_ωB97M-V_kJ_per_mol": 99.8, "log10_of_the_rate_per_second_with_1_mol_per_L_of_etchant": {"ωB97M-V": -1.9, "PBE0-D3(BJ)": 0.5, "r²SCAN-D4": 2.7, "LC-ωPBE-D3(BJ)": -4.8, "CCSD(T)": -2.2, "ωB97M-V in C-PCM": -1.3}}], "net_reaction": {"about": "That bond's reaction with the neutral reagent, between separate molecules in the continuum with no explicit water, each at 1 mol/L but for water, which is pure. The path's own products may differ from these, as by taking up water. Against eight measured equilibria, ωB97M-V's net reactions are 28 kJ/mol (109%) too favourable for the four in which HF replaces a borate's OH, and 6 (47%) off on average for the rest.", "smiles": "OO + O[SiH2][SiH3] >> O + O[SiH2]O[SiH3]", "free_energy_at_25_C_kJ_per_mol": {"ωB97M-V": -537.0, "PBE0-D3(BJ)": -510.4, "r²SCAN-D4": -525.4, "LC-ωPBE-D3(BJ)": -524.8, "CCSD(T)": -546.7, "ωB97M-V in C-PCM": -539.2}, "energy_without_thermal_terms_by_ωB97M-V_kJ_per_mol": -553.7}, "other_saddles_or_held_points": {"about": "These are the structures' own B3LYP-D4 energies, with no thermal terms, above the reactants' complex. None is on the paths above.", "list": [{"between": ["the products' complex", "intermediate 1"], "is_a_saddle": true, "energy_kJ_per_mol": 73.9, "changing_bonds_ang": ["Si–Si 2.43", "Si–O 2.61", "O–O 1.64", "O–H 1.54", "O–H 1.03"]}, {"between": ["the reactants' complex", "the products' complex"], "is_a_saddle": true, "energy_kJ_per_mol": 77.4, "changing_bonds_ang": ["Si–Si 2.46", "Si–O 1.79", "Si–O 2.61", "O–O 1.62", "O–H 1.56", "O–H 1.03"]}]}, "starts_in_the_search": 9181, "series": ["Si–SiH₃, with H or OH on the centre, in which what changes is the number of OH groups on the centre", "MH₂(OH)–M′H₃, in which what changes is the elements M and M′", "SiH₂(OH) bound to a larger piece of Si or SiGe, in which what changes is the group that leaves", "SiH₂(OH) bound to a substituted Si, in which what changes is the group that leaves", "SiH₂(OH) bound to a dopant, in which what changes is the group that leaves", "SiH₂(OH)–SiH₃ with each etchant"], "structures_ang": {"the separate cluster": ["O 1.200 1.192 0.939", "Si -0.329 0.684 0.506", "Si -0.036 -1.177 -0.893", "H 1.281 1.957 1.530", "H -1.120 0.325 1.715", "H -1.060 1.772 -0.199", "H 0.677 -2.265 -0.173", "H -1.366 -1.682 -1.326", "H 0.752 -0.807 -2.098"], "the reactants' complex": ["O 0.933 -1.539 0.080", "Si 1.593 -1.333 -1.435", "Si 1.644 0.939 -2.045", "O -2.218 -1.074 -0.765", "O -1.720 -1.587 0.489", "O -2.257 1.592 -0.232", "O 1.336 0.327 1.915", "O -1.383 0.589 2.202", "H 1.164 -0.869 0.790", "H 0.747 -2.120 -2.365", "H 2.973 -1.893 -1.480", "H 2.159 1.081 -3.434", "H 2.534 1.707 -1.134", "H 0.284 1.536 -1.982", "H -2.233 -0.088 -0.615", "H -0.739 -1.652 0.320", "H -1.943 1.493 0.694", "H -1.535 2.045 -0.696", "H 0.391 0.482 2.159", "H 1.763 0.015 2.728", "H -1.629 -0.256 1.761", "H -1.864 0.606 3.044"], "saddle 1": ["O -1.219 1.776 -0.028", "Si -0.380 0.368 0.726", "Si -1.195 0.725 2.906", "O 0.126 -2.236 1.670", "O 0.823 -1.029 1.260", "O 0.929 -0.652 -2.842", "O -0.116 1.676 -2.468", "O 2.016 -1.674 -0.929", "H -2.184 1.694 -0.071", "H -1.106 -0.643 -0.098", "H 0.926 0.980 0.338", "H -2.686 0.815 2.927", "H -0.697 2.028 3.436", "H -0.809 -0.316 3.902", "H 0.278 -2.247 2.631", "H 0.499 0.265 -2.665", "H 1.439 -1.110 -1.912", "H 0.217 -1.250 -3.128", "H -0.596 1.776 -1.594", "H -0.777 1.858 -3.153", "H 1.574 -1.431 -0.034", "H 2.937 -1.373 -0.876"], "intermediate 1": ["O -1.828 -1.218 -0.223", "Si -0.716 -1.552 1.052", "Si 0.551 0.063 2.228", "O 0.335 -2.315 -1.459", "O 0.618 -1.439 -0.324", "O -1.594 1.039 -1.733", "O 2.184 2.579 -0.307", "O 0.947 0.670 -1.597", "H -2.753 -1.301 0.054", "H -1.823 -1.483 2.129", "H -0.353 -2.985 1.258", "H 0.636 -0.395 3.646", "H -0.190 1.359 2.248", "H 1.942 0.373 1.787", "H -0.607 -2.110 -1.631", "H -1.773 0.212 -1.214", "H -0.029 0.936 -1.737", "H -1.977 0.884 -2.610", "H 1.571 3.267 -0.002", "H 2.577 2.223 0.507", "H 0.873 -0.211 -0.998", "H 1.408 1.405 -1.074"], "saddle 2": ["O 1.569 0.604 1.112", "Si 0.588 0.484 -0.425", "Si 2.203 1.546 -1.770", "O -1.169 1.151 -2.477", "O -0.537 -0.004 -1.858", "O 0.266 -0.734 2.871", "O -1.728 -1.773 1.960", "O -2.472 -1.210 -0.445", "H 1.696 1.509 1.440", "H -0.504 1.348 0.115", "H 0.639 -1.000 -0.272", "H 1.782 1.785 -3.181", "H 3.448 0.724 -1.831", "H 2.610 2.868 -1.209", "H -0.692 1.223 -3.321", "H 0.826 -0.196 2.193", "H -1.791 -0.759 -1.022", "H 0.847 -1.427 3.225", "H -0.757 -1.276 2.355", "H -1.979 -1.515 0.998", "H -3.235 -0.611 -0.428", "H -1.609 -2.738 1.971"], "intermediate 2": ["O -0.863 2.409 0.038", "Si -0.464 0.439 1.289", "Si 1.721 0.938 0.583", "O -1.217 -1.651 2.704", "O -0.026 -1.039 2.128", "O 0.007 -1.218 -2.320", "O -0.983 1.345 -2.433", "O 0.679 -2.655 -0.047", "H -1.721 2.802 0.264", "H -1.042 1.269 2.368", "H -1.466 -0.070 0.331", "H 2.162 2.207 1.220", "H 1.775 1.108 -0.891", "H 2.680 -0.130 0.967", "H -1.054 -1.545 3.659", "H -0.619 0.427 -2.363", "H 0.235 -1.704 -1.490", "H -0.567 -1.823 -2.813", "H -0.401 1.797 -3.062", "H -0.949 2.101 -0.905", "H 0.478 -2.193 0.796", "H 1.636 -2.812 -0.022"], "saddle 3": ["O 1.367 -0.600 -1.416", "Si 0.732 1.087 -0.853", "Si -0.702 2.942 -0.108", "O -1.107 -0.836 -1.910", "O -0.879 0.597 -1.164", "O -1.980 -0.565 1.176", "O 2.160 -2.142 0.458", "O 0.045 -2.155 2.120", "H 1.724 -1.213 -0.667", "H 1.488 0.944 0.421", "H 1.472 1.817 -1.910", "H -1.622 2.627 1.022", "H -1.517 3.589 -1.176", "H 0.238 3.993 0.400", "H -1.447 -0.502 -2.760", "H 1.399 -2.160 1.102", "H -2.165 0.155 1.798", "H -1.678 -0.115 0.359", "H 2.909 -1.768 0.949", "H 0.595 -1.070 -1.835", "H -0.340 -3.040 2.216", "H -0.692 -1.588 1.779"], "the products' complex": ["O 1.089 0.318 -1.648", "Si 0.203 -0.958 -2.186", "Si -1.080 -2.258 0.414", "O -0.194 2.549 -1.087", "O -0.816 -1.516 -1.031", "O 0.438 0.622 2.539", "O -1.585 1.723 1.088", "O 2.418 0.002 0.758", "H 0.608 1.187 -1.481", "H -0.638 -0.559 -3.335", "H 1.178 -2.010 -2.543", "H -1.697 -3.583 0.167", "H 0.196 -2.433 1.147", "H -2.007 -1.422 1.212", "H -0.812 2.828 -1.780", "H -0.763 2.279 -0.317", "H 0.217 -0.199 3.004", "H 1.171 0.379 1.918", "H -2.222 1.027 0.868", "H -0.888 1.272 1.631", "H 2.020 0.135 -0.134", "H 3.165 0.617 0.798"]}, "run_times": ["search by a learned potential (OrbMol-v2) plus a model of solvation, 2 runs (13 to 22 atoms): 121 to 1,527 s each on 16 vCPUs (AMD EPYC).", "convergence of saddles, with the descents to their ends, by B3LYP-D4 in C-PCM water, in PySCF, 5 runs (22 atoms): 441 to 798 s each on 8 vCPUs (AMD EPYC, Intel Xeon).", "relaxation of the lowest candidates by B3LYP-D4 in C-PCM water, in PySCF, 5 runs (22 atoms): 154 to 455 s each on 8 vCPUs (AMD EPYC, Intel Xeon).", "vibrations by B3LYP-D4 in C-PCM water, in PySCF, 7 runs (22 atoms): 308 to 518 s each on 16 vCPUs (AMD EPYC).", "search by a learned potential (OrbMol-v2) plus a model of solvation, 4 runs (3 to 10 atoms): 10 to 256 s each on 4 vCPUs (AMD EPYC).", "relaxation of the lowest candidates by B3LYP-D4 in C-PCM water, in PySCF, 5 runs (3 to 13 atoms): 17 to 348 s each on 4 vCPUs (AMD EPYC).", "vibrations by B3LYP-D4 in C-PCM water, in PySCF, 5 runs (3 to 13 atoms): 7 to 184 s each on 4 vCPUs (AMD EPYC, Intel Xeon).", "def2-TZVPD single points in PySCF, in four functionals in SMD water, and in ωB97M-V also in C-PCM and a vacuum, 12 runs (3 to 22 atoms): 18 to 541 s each on 4 vCPUs (AMD EPYC, Intel Xeon)."]}